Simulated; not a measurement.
{"formula": "CaZn2Si2O7·H2O", "space_group": "Aea2", "property": "Pockels effect", "method": {"name": "r²SCAN perturbation theory for χ⁽²⁾, the Raman tensors, the Born charges and the vibrations at Γ, in a clamped cell at 0 K and at low optical frequency", "program": "The DFT code for χ⁽²⁾, the Raman tensors and the refractive indices for the vibrations, the Born charges and the clamped permittivity for the crystal's structure, with our own scripts for combining those by Veithen, Gonze and Ghosez's formula", "known_error": "In our tests on ten bulk crystals with gaps over 1.5 eV in r²SCAN, a main entry was typically 16% from the measured one and 0.6 to 1.3 times it, but three or four times off against films of AlN and GaN, and other entries were rougher."}, "notes": ["r is in Voigt's notation, with x, y and z along a, b and c. Symmetry gives the entries that aren't listed, and all change sign in the inverted crystal.", "Each largest value is over all polarisations of the light and directions of the field. The field's sense, which isn't given, is the one that makes r positive, and its parts' signs follow that.", "A field E changes the refractive index n by −n³rE/2.", "The groups that contain hydrogen are held in one orientation here. In a real crystal such groups often turn or are disordered, which can average their share of the effect away.", "r²SCAN can make the gap of an oxide of Zn far too narrow and the electrons' response too large, as in our tests it made ZnO's d₃₃ three times what Zu et al. (arXiv:2304.14532) measured.", "The remaining notes are on the crystal's structure and ground state.", "The gap in r²SCAN is typically 20 to 30% too narrow, by our tests."], "structure": {"cell": {"a": 12.492, "b": 6.292, "c": 8.537}, "sites": [["Ca", "4a", 0, 0, 0], ["Zn", "8b", 0.2472, 0.2421, 0.3824], ["H", "8b", 0.0469, 0.421, 0.8392], ["Si", "8b", 0.1183, 0.0038, 0.6227], ["O", "4a", 0, 0, 0.2684], ["O", "4a", 0, 0, 0.7133], ["O", "8b", 0.122, 0.3014, 0.0042], ["O", "8b", 0.128, 0.2243, 0.5272], ["O", "8b", 0.2069, 0.4936, 0.2628]], "relaxed_in": "r²SCAN", "starting_structure": "a measured one from the Crystallography Open Database"}, "values": {"largest_r_pm_per_V": 0.72, "largest_n3r_pm_per_V": 3.45, "largest_n3r_over_the_permittivity_along_the_field_pm_per_V": 0.5, "of_the_largest_r": {"light_polarised": "along a", "field": "along c", "electrons_part_pm_per_V": 0.23, "ions_part_pm_per_V": 0.5, "clamped_permittivity_along_the_field": 6.84, "vibrations_that_give_most": [{"frequency_cm-1": 239, "part_pm_per_V": 0.91, "kinetic_energy": "67% on O and 26% on Zn"}]}, "r_pm_per_V": {"r13": -0.72, "r42": 0.38, "r33": -0.15, "r23": -0.04, "r51": 0.03}, "electrons_parts_pm_per_V": {"r13": -0.23, "r42": 0.15, "r33": 0.07, "r23": 0.15, "r51": -0.22}, "ions_parts_pm_per_V": {"r13": -0.5, "r42": 0.23, "r33": -0.23, "r23": -0.19, "r51": 0.26}, "refractive_indices_for_light_polarised": {"along a": 1.683, "along b": 1.682, "along c": 1.69}}, "measured": ["Measured on CaZn2Si2O7(H2O) (junitoite): refractive index 1.664 (at 589 nm)."], "ground_state": {"method": "r²SCAN", "program": "dft", "energy_above_hull_meV_per_atom": 2, "magnetic_order": "none"}, "notes_on_the_results": {"notes": ["The electrons' response keeps r²SCAN's own gap, which is about 4.3 eV on its k-mesh, though a mesh can miss the band edges. The cell is clamped, as above its acoustic resonances, so the part that a piezoelectric strain adds is left out.", "The product n³r is largest for about the same light and field as r.", "The ratio of n³r to the clamped permittivity along the field is largest for about the same light and field as r.", "The structure was relaxed with older ones. The vibrations and the Born charges have the older ones too."]}, "run_times": {"this_property": ["r²SCAN DFPT Γ-point phonons, permittivity and Born charges with their ground state (30 atoms, 30 k-points, further k-points of its own for the field's response): 89 s on 16 vCPUs (AMD EPYC).", "r²SCAN DFPT Raman tensors and χ⁽²⁾ with their ground state (30 atoms, 18 k-points, further k-points of its own for the field's response): 3.4 min on 16 vCPUs (Intel Xeon).", "Together these used 79 vCPU-minutes."]}}